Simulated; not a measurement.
{"formula": "La2Rh3ZnGa4", "space_group": "P-4m2", "property": "orbital make-up of the electronic states", "method": {"name": "r²SCAN, with Löwdin's projections of the states", "program": "our DFT code", "known_error": "In our tests on 61 crystals, our DFT code and VASP agreed within 0.05 eV on a centre and 1 point on a share nine times in ten, but another choice of orbitals often changes a share by 10 to 60% of itself, and typically moves a centre by 0.1 eV, or by 0.3 for an early metal's d and 0.7 for a metal's p."}, "notes": ["Our DFT code projects the states on free atoms' orbitals, made orthogonal by Löwdin's method, and our own script averages over energy, so counts and shares are approximate.", "A shell's centre is the mean energy of the middle 80% of its filled states, over all its element's atoms, and its marks are the means around their 10% and 90% points. Its count includes its share of the bonds, so a formally empty shell has one too.", "In our tests against measurement (in arXiv:1505.05245 and arXiv:2007.11150), r²SCAN put the d states of Zn and Cd 1.6 to 3.2 eV too high.", "Energies are from the Fermi level, and states are counted down to −12 eV, or −17 for La 5d, Zn 3d, Ga 4s and Ga 4p. A shell may have gaps between its marks, so its centre is a mean and needn't be a level. Weight in a distant band can pull a mark far out, and the centre too.", "Densities of states are of both spins, and are converged to about 5%, except beside narrow peaks and in dips. Those at the Fermi level are averaged over about 0.1 eV, so beside a steep edge they take in its tail.", "The rest of the states lies in shells that aren't named, such as most elements' outer s, or in no orbital, as between the atoms. Most metals' empty p shells aren't projected on, so their neighbours' counts and shares take in part of that weight.", "The d shell of La is wide enough to take in part of the neighbours' states, so its weight in the filled states and at the Fermi level can be too high.", "The f shell of La is empty in the free atom, so its count is mixed in from other states, and its weight in the filled states and at the Fermi level depends much on the projection."], "structure": {"cell": {"a": 4.287, "c": 10.361}, "sites": [["La", "2g", 0, 0.5, 0.2496], ["Rh", "1a", 0, 0, 0], ["Rh", "2g", 0, 0.5, 0.6271], ["Zn", "1b", 0.5, 0.5, 0], ["Ga", "1c", 0.5, 0.5, 0.5], ["Ga", "1d", 0, 0, 0.5], ["Ga", "2g", 0, 0.5, 0.8705]], "relaxed_in": "r²SCAN", "starting_structure": "a calculated one from the Alexandria database"}, "values": {"filled_shells": {"La 5d": {"electrons_per_atom": 2.0, "centre_eV": -2.57, "lower_mark_eV": -6.9, "upper_mark_eV": -0.3}, "La 4f": {"electrons_per_atom": 0.2, "centre_eV": -1.66, "lower_mark_eV": -4.4, "upper_mark_eV": -0.2}, "Rh 4d": {"electrons_per_atom": 8.4, "centre_eV": -2.41, "lower_mark_eV": -4.0, "upper_mark_eV": -1.1}, "Zn 3d": {"electrons_per_atom": 9.9, "centre_eV": -7.57, "lower_mark_eV": -7.9, "upper_mark_eV": -7.1}, "Ga 4s": {"electrons_per_atom": 1.2, "centre_eV": -6.77, "lower_mark_eV": -8.5, "upper_mark_eV": -2.6}, "Ga 4p": {"electrons_per_atom": 2.1, "centre_eV": -2.81, "lower_mark_eV": -6.1, "upper_mark_eV": -0.4}}, "states_at_the_fermi_level_per_eV_per_atom": 0.7, "mean_states_per_eV_per_atom_in_ranges_from_the_fermi_level": {"−1.5 to 0 eV": 0.58, "−0.3 to 0 eV": 0.64, "0 to 0.3 eV": 0.76, "0 to 1.5 eV": 0.54}, "shares_at_the_fermi_level_percent": {"Ga 4p": 32, "Rh 4d": 29, "La 5d": 25, "Ga 4s": 4, "La 4f": 3, "the rest": 7}, "states_at_the_fermi_level_per_eV_per_atom_of_its_element": {"La 5d": 0.87, "La 4f": 0.11, "Rh 4d": 0.67, "Zn 3d": 0.02, "Ga 4s": 0.07, "Ga 4p": 0.57}}, "ground_state": {"method": "r²SCAN", "program": "our DFT code", "energy_above_hull_meV_per_atom": 67, "magnetic_order": "none"}, "notes_on_the_results": {"notes": ["Within 1.5 eV of the Fermi level the density of states, per eV and atom and averaged over about 0.1 eV, is highest (0.81) at +0.30 eV. Within 1.5 eV of the Fermi level it is lowest (0.36) at the upper end of that range."]}, "run_times": {"this_property": ["Our DFT code, r²SCAN single point with density of states (10 atoms, 256 k-points, 1,575-point k-mesh for the density of states): 36 s on 16 vCPUs (AMD EPYC)."]}}